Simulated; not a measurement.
{"formula": "UCuSn", "space_group": "P6_3/mmc", "property": "Mössbauer parameters", "of": {"nucleus": "119Sn"}, "method": {"name": "r²SCAN", "program": "dft", "known_error": "In our tests its isomer shifts missed 27 measured ones by 0.12 mm/s on average, and its splittings were typically a quarter off, and too large for tin(II)."}, "notes": ["The parameters are for atoms at rest. Velocities are for the γ ray of 23.87 keV. The splitting has the sign of eQVzz, for the excited level's tabulated quadrupole moment Q of −132 mb (Stone, IAEA, INDC(NDS)-0833, 2021).", "The hyperfine field rests on the calculated magnetic order, leaves out its orbital and dipolar parts, and isn't given as a value. At Sb in Pd₂MnSb it was 15% too large (Phys. Rev. C 13, OSTI 7362589).", "The isomer shift is against CaSnO₃ or SnO₂, from the density at the nucleus by a straight line that is fitted to the measured shifts of 27 sites. How well it ranks similar crystals hasn't been tested.", "Spin–orbit coupling is left out, which can move the gradients at and beside U and Sn. In our tests it moved some heavy elements' by next to nothing, and Bi's in Bi₂Se₃ by over half.", "The gradients are those of the magnetic state, whose order, uneven filling of the orbitals or slight distortion can give a site a gradient or an asymmetry that the structure's symmetry forbids.", "The remaining notes are on the crystal's structure and ground state.", "A partly filled 5f shell has several states in r²SCAN, and a calculation can end in one that is up to 0.1 eV per atom above the lowest, with another gap and another ranking of the magnetic orders. In our tests, r²SCAN's volumes for metals with moments on uranium ran from 4% too small to 7% too large.", "DFT can miss strong correlation in the 5f bands of uranium, so the real states at the Fermi level may be quite different.", "r²SCAN can give a metal moments that are too large, or that the real one lacks, and can choose the wrong order."], "caution": "The crystal's structure or ground state is in some doubt; see the notes after the results.", "values": {"sites": {"Sn": {"isomer_shift_mm_per_s": 1.71, "quadrupole_splitting_mm_per_s": 0.12, "Vzz_1e21_V_per_m2": -1.5, "asymmetry": 0.17, "Vzz_axis": "at right angles to c (towards a neighbouring Cu)", "contact_hyperfine_field_T": null}}}, "structure": {"cell": {"a": 4.559, "c": 7.577}, "sites": [["U", "2a", 0, 0, 0], ["Cu", "2c", "1/3", "2/3", 0.25], ["Sn", "2d", "1/3", "2/3", 0.75]], "relaxed_in": "r²SCAN", "starting_structure": "a calculated one from the Materials Project"}, "ground_state": {"method": "r²SCAN", "program": "dft", "energy_above_hull_meV_per_atom": 5, "magnetic_order": "antiferromagnetic"}, "notes_on_the_results": {"notes": ["At Sn the calculation gives a contact hyperfine field of size 5.0 T.", "By Löwdin's projections, Sn's valence shell holds 1.29 s and 3.17 p electrons, of which the p orbital along the axis of Vzz holds 1.06 electrons, and the two across it 1.06 each on average. These counts move charge from anions to cations, so they compare only between sites with like neighbours, and to about 0.03 electron. In our tests an imbalance of under 0.2 electron followed the gradient poorly. In a few test crystals an s electron was worth about +3.6 mm/s of shift, and a p electron −0.4.", "The remaining notes are on the crystal's structure and ground state.", "The crystal's relaxation moved far from the starting structure.", "The ground state's moments on uranium are the spins alone, without the orbital moments that spin–orbit coupling brings. The real moments on uranium, and their order, may be quite different, and in many such metals they vanish.", "In its magnetic order, a distortion strains the crystal by up to 0.9% and shifts atoms by up to 0.05 Å, which is averaged out in the structure that is given.", "Spin–orbit coupling takes the ground state's density of states at the Fermi level from 0.35 to 0.44 per eV per atom."]}, "run_times": {"this_property": ["r²SCAN single point with electric field gradients, 2 runs (12 atoms, spin-polarised): 85 s (320 k-points) and 2.3 min (672 k-points) on 16 vCPUs (AMD EPYC).", "r²SCAN single point (12 atoms, 320 k-points, spin-polarised): 87 s on 16 vCPUs (AMD EPYC).", "Together these used 83 vCPU-minutes."]}}